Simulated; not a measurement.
{"formula": "C8H3Cl2FN2", "space_group": "P2_1/c", "property": "effective masses", "method": {"name": "r²SCAN+rVV10 without spin–orbit coupling or phonons, as the bare bands' conductivity masses, averaged over each edge's carriers at 300 K", "program": "The DFT code and BoltzTraP2 26.3.1"}, "notes": ["A carrier's mass is the harmonic mean over directions.", "The distance to the next band is the least at one k-point, among the states within 0.1 eV of the edge.", "Values are capped at 50 mₑ. A heavier mass is only rough, and the interpolation's noise can make it far too light.", "The remaining notes are on the crystal's structure and ground state.", "In a crystal of molecules, the gap in r²SCAN+rVV10 was typically 35 to 45% narrower than by G₀W₀ in our tests."], "structure": {"cell": {"a": 3.687, "b": 14.874, "c": 14.177, "beta": 98.77}, "sites": [["C", "4e", 0.0488, 0.2462, 0.2432], ["C", "4e", 0.2252, 0.1653, 0.2767], ["C", "4e", 0.2295, 0.0858, 0.223], ["C", "4e", 0.2271, 0.1883, 0.8854], ["C", "4e", 0.405, 0.1679, 0.3732], ["C", "4e", 0.4075, 0.011, 0.2631], ["C", "4e", 0.4118, 0.5911, 0.0863], ["C", "4e", 0.4159, 0.5159, 0.1422], ["H", "4e", 0.0901, 0.0843, 0.15], ["H", "4e", 0.2713, 0.5924, 0.0135], ["H", "4e", 0.4103, 0.5516, 0.7247], ["N", "4e", 0.0458, 0.1815, 0.796], ["N", "4e", 0.404, 0.2437, 0.4273], ["Cl", "4e", 0.1797, 0.7477, 0.8717], ["Cl", "4e", 0.2221, 0.0904, 0.9524], ["F", "4e", 0.2411, 0.0581, 0.6052]], "relaxed_in": "r²SCAN+rVV10", "starting_structure": "a measured one from the Crystallography Open Database"}, "values": {"electron_mass_mₑ": 11, "electron_masses_by_direction_mₑ": {"along a": 6.2, "normal to the ab plane": 15, "along b": 21}, "electron_density_of_states_mass_mₑ": 14, "effective_density_of_conduction_states_at_300_K_per_cm3": 1.4e+21, "conduction_bottom_at": "Γ", "distance_to_the_next_conduction_band_eV": 0.0, "hole_mass_mₑ": 3.1, "hole_masses_by_direction_mₑ": {"along a": 1.1, "along b": 12, "normal to the ab plane": "over 50"}, "hole_density_of_states_mass_mₑ": 5.3, "effective_density_of_valence_states_at_300_K_per_cm3": 3.1e+20, "valence_top_at": "Γ", "distance_to_the_next_valence_band_eV": 0.0}, "ground_state": {"method": "r²SCAN+rVV10", "program": "dft", "energy_above_hull_meV_per_atom": 247, "magnetic_order": "none"}, "notes_on_the_results": {"notes": ["Holes, whose edge lies at Γ: 1.13 mₑ along a, 12.2 along b and 91 normal to the ab plane, with a harmonic mean of 3.06. Their density-of-states mass, with all bands and valleys, is 5.35 mₑ. At the edge's own wavevector, the next band lies 0.02 eV lower. Among the states within 0.1 eV of the edge, that vertical distance falls to zero.", "The remaining notes are on the crystal's structure and ground state.", "Its volume ends 7% smaller than in the measured structure from which it began. The calculation leaves out thermal and zero-point expansion."], "on_the_method": {"known_error": "We have no test on crystals of molecules or on bands as narrow as its electrons' and holes', whose masses depend strongly on the functional, and whose real carriers often hop as small polarons."}}, "run_times": {"this_property": ["r²SCAN+rVV10 single point with band energies, 6 runs (64 atoms, 12 k-points): from 13 s (bands at 1 k-point) to 3.4 min (bands at 320 k-points) on 16 vCPUs (Intel Xeon), summing to 12 min.", "BoltzTraP2, band interpolation and Boltzmann transport (64 atoms, 8 bands, 433 irreducible k-points): 5 s on 4 vCPUs (Intel Xeon).", "Together these used 3.1 vCPU-hours."]}}